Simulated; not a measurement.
{"formula": "W7Mo", "space_group": "Im-3m", "property": "electric field gradients and quadrupole couplings", "method": {"name": "r²SCAN", "program": "dft", "known_error": "In our tests on 74 crystals, 83 quadrupole couplings of various elements lay typically 10% from the measured ones, and within 25% four times in five, though small ones can be far off."}, "notes": ["Vzz at other sites: Mo 0 by symmetry.", "Spin–orbit coupling is left out, which can move the gradients at and beside W. In our tests it moved some heavy elements' by next to nothing, and Bi's in Bi₂Se₃ by over half."], "caution": "Some of these results are doubtful; see the notes after them.", "values": {"sites": null}, "structure": {"cell": {"a": 6.336}, "sites": [["W", "6b", 0, 0.5, 0.5], ["W", "8c", 0.25, 0.25, 0.25], ["Mo", "2a", 0, 0, 0]], "relaxed_in": "r²SCAN", "starting_structure": "an ordered model of a disordered alloy, made by putting other elements into a structure from the Materials Project or the Crystallography Open Database and relaxing it with the learned potential PET-OMat"}, "ground_state": {"method": "r²SCAN", "program": "dft", "energy_above_hull_meV_per_atom": 8, "magnetic_order": "none"}, "notes_on_the_results": {"notes": ["The gradients are for atoms at rest. Vzz is the tensor's principal value of largest size, in 10²¹ V/m², and η its asymmetry. A site's number counts its element's sites in the structure's order. None is given as a value, since a gradient at W didn't settle.", "The gradient at W1 didn't settle, since its Vzz of about +0.38 changes by 0.33 on a coarser mesh of k-points.", "At W2, Vzz = +3.63 along ⟨111⟩ (towards a neighbouring Mo) and η = 0. A coarser mesh of k-points changes it by 8%.", "By Löwdin's projections, W2's d orbitals hold 4.97 electrons, and dxy + dx²−y² − (dxz + dyz)/2 − dz² is +0.03, with z along the axis of Vzz. These counts move charge from anions to cations, so they compare only between sites with like neighbours, and to about 0.03 electron. A positive imbalance makes Vzz more positive, but uneven p orbitals, which aren't counted, often outweigh it.", "At another element's site that isn't called unsure, a coarser mesh of k-points may change the gradient by up to a quarter, or by 0.04 × 10²¹ V/m² where it is small.", "The remaining notes are on the crystal's structure and ground state.", "The crystal lies 8 meV per atom above another structure of this formula, one from Alexandria in space group R-3m."]}, "run_times": {"this_property": ["r²SCAN single point with electric field gradients, 2 runs (8 atoms): 8 s (12×12×12 k-mesh) and 9 s (15×15×15 k-mesh) on 4 vCPUs (AMD EPYC).", "r²SCAN single point (8 atoms, 9×9×9 k-mesh): 9 s on 4 vCPUs (AMD EPYC).", "Together these used 1.7 vCPU-minutes."]}}